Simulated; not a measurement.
{"material": "β-Ga₂O₃/β-Al₁.₅In₀.₅O₃ on β-Al₁.₅In₀.₅O₃(−201)", "family": "junctions of β-Ga₂O₃'s alloys", "design": {"substrate": "beta-Al1.5In0.5O3", "face": "-201", "first": "beta-Ga2O3", "second": "beta-Al1.5In0.5O3"}, "junction": "β-Ga₂O₃/β-Al₁.₅In₀.₅O₃ on β-Al₁.₅In₀.₅O₃(−201)", "structure": "β-gallia", "substrate": "β-Al₁.₅In₀.₅O₃", "face": "(−201)", "method": {"program": "dft", "version": "0.2.0 for most permittivities and relaxations of superlattices", "settings": "PAW at 520 eV. Each layer is relaxed in r²SCAN as a strained bulk crystal. Its band edges are those of a dielectric-dependent hybrid, which is PBE0 with its share of exact exchange set once to the inverse of the layer's electronic permittivity in r²SCAN. r²SCAN adds the shifts from a finer k-mesh and from spin–orbit coupling. The potentials at the atoms of an r²SCAN superlattice line up the two layers, whose middles are held while the interfaces relax, and the barriers are the mean of its two interfaces'."}, "check_against_measurements": {"summary": "The barrier for electrons was compared with 10 measured junctions of β-(Al,Ga)₂O₃ on β-Ga₂O₃ (Bhuiyan et al., 2020, 2021 and 2023; Wakabayashi et al., 2018), each a valence offset from photoemission plus measured gaps, with up to 52% Al, which was rounded to eighths. Its mean error was 0.07 eV in a value and 0.12 eV in a change between two junctions, but nine of the ten come from one laboratory and are uncertain by 0.15 to 0.2 eV, and four are on (100), which isn't offered here since its calculated value depends by up to 0.2 eV on where the alloy's cell is cut. The barrier for holes, on which the type of alignment rests, failed its check, and the face's effect, alloys with In or more Al, other substrates and the gaps are unchecked.", "properties": {"barrier for electrons": {"bar": "met", "least_change_taken_as_resolved": "0.2 eV"}}, "failed": {"barrier for holes": "an error in a change of 0.133 eV, against a bar of 0.06 and 0.125 for predicting no change"}}, "warnings": "An alloy is one small ordered cell, the interfaces are undoped, and the atoms don't vibrate. Whether a layer could be grown, or would relax its strain, separate or take another structure, is untested.", "definitions": "The barrier for electrons is the second layer's conduction edge less the first's, and that for holes is the first's valence edge less the second's. Of the four methods, the last is the result, and the only one that the check against measurements speaks of. The substrate only sets the lattice in the plane. Strain is positive under tension, against a lattice that in an alloy is interpolated linearly between calculated ones.", "barriers_from_the_first_layer_into_the_second_eV": {"r²SCAN": {"electrons": 0.978, "holes": -0.286}, "HSE06": {"electrons": 0.852, "holes": -0.25}, "dielectric-dependent hybrid": {"electrons": 1.013, "holes": 0.071}, "that hybrid with spin–orbit coupling": {"electrons": 1.014, "holes": 0.071}}, "calculated_alignment": "between straddling and staggered, as one barrier is under 0.1 eV", "layers": [{"material": "β-Ga₂O₃", "is_an_ordered_model_of_an_alloy": false, "strains_along_the_cell_vectors_in_the_plane_percent": [0.71, -0.13], "principal_strains_in_the_plane_percent": [-0.13, 0.71], "strain_along_the_growth_percent": -0.27, "mean_bonds_A": {"Ga–O": 2.0, "Ga–O in tetrahedra": 1.845}, "electronic_permittivity_r2scan": 3.78, "share_of_exact_exchange": 0.265, "orbitals_of_the_edges_r2scan": {"valence": {"O 2p": 0.986, "Ga 4p": 0.006, "Ga 3d": 0.007}, "conduction": {"O 2s": 0.318, "O 2p": 0.009, "Ga 4s": 0.661, "Ga 4p": 0.012}}, "gap_eV": {"r²SCAN": 3.0, "HSE06": 4.149, "dielectric-dependent hybrid": 5.025, "that hybrid with spin–orbit coupling": 5.026}, "structure_before_relaxing_A": {"symbols": ["O", "O", "O", "O", "O", "O", "O", "O", "O", "O", "O", "O", "Ga", "Ga", "Ga", "Ga", "Ga", "Ga", "Ga", "Ga"], "cell": [[14.841328, 0.0, 0.0], [0.0, 3.035, 0.0], [3.420712, 0.0, 4.682617]], "positions": [[3.309844, 0.0, 1.016128], [10.730508, 1.5175, 1.016128], [13.145065, 0.0, 1.030176], [5.724401, 1.5175, 1.030176], [8.267787, 0.0, 1.240893], [15.688451, 1.5175, 1.240893], [9.994252, 0.0, 3.441723], [2.573588, 1.5175, 3.441723], [5.116974, 0.0, 3.652441], [12.537638, 1.5175, 3.652441], [14.952195, 0.0, 3.666489], [7.531531, 1.5175, 3.666489], [5.066576, 0.0, 0.028096], [12.48724, 1.5175, 0.028096], [13.195464, 0.0, 4.654521], [5.7748, 1.5175, 4.654521], [14.822582, 0.0, 1.802807], [7.401918, 1.5175, 1.802807], [3.439457, 0.0, 2.879809], [10.860121, 1.5175, 2.879809]]}, "structure_after_relaxing_A": {"symbols": ["O", "O", "O", "O", "O", "O", "O", "O", "O", "O", "O", "O", "Ga", "Ga", "Ga", "Ga", "Ga", "Ga", "Ga", "Ga"], "cell": [[14.841328, 0.0, 0.0], [0.0, 3.035, 0.0], [3.431754, 0.0, 4.678219]], "positions": [[3.321182, -0.0, 1.016023], [10.741846, 1.5175, 1.016023], [13.161961, -0.0, 1.023566], [5.741297, 1.5175, 1.023566], [8.273965, -0.0, 1.230377], [15.694629, 1.5175, 1.230377], [9.999117, 0.0, 3.447842], [2.578453, 1.5175, 3.447842], [5.111121, -0.0, 3.654654], [12.531785, 1.5175, 3.654654], [14.951901, -0.0, 3.662197], [7.531237, 1.5175, 3.662197], [5.071902, -0.0, 0.012983], [12.492566, 1.5175, 0.012983], [13.201181, -0.0, 4.665237], [5.780517, 1.5175, 4.665237], [14.826099, -0.0, 1.797962], [7.405435, 1.5175, 1.797962], [3.446983, -0.0, 2.880257], [10.867647, 1.5175, 2.880257]]}}, {"material": "β-Al₁.₅In₀.₅O₃", "is_an_ordered_model_of_an_alloy": true, "strains_along_the_cell_vectors_in_the_plane_percent": [0.0, 0.0], "principal_strains_in_the_plane_percent": [0.0, 0.0], "strain_along_the_growth_percent": 0.34, "mean_bonds_A": {"In–O": 2.137, "Al–O": 1.968, "Al–O in tetrahedra": 1.774}, "electronic_permittivity_r2scan": 3.22, "share_of_exact_exchange": 0.311, "orbitals_of_the_edges_r2scan": {"valence": {"O 2p": 0.969, "Al 3p": 0.02}, "conduction": {"O 2s": 0.283, "O 2p": 0.093, "In 5s": 0.32, "In 5p": 0.021, "Al 3s": 0.275, "Al 3p": 0.008}}, "gap_eV": {"r²SCAN": 3.692, "HSE06": 4.751, "dielectric-dependent hybrid": 6.109, "that hybrid with spin–orbit coupling": 6.111}, "structure_before_relaxing_A": {"symbols": ["O", "O", "O", "O", "O", "O", "O", "O", "O", "O", "O", "O", "In", "Al", "In", "Al", "Al", "Al", "Al", "Al"], "cell": [[14.841328, 0.0, 0.0], [0.0, 3.035, 0.0], [3.413725, 0.0, 4.654295]], "positions": [[3.308328, 0.0, 1.009982], [10.728992, 1.5175, 1.009982], [13.143528, 0.0, 1.023945], [5.722864, 1.5175, 1.023945], [8.265936, 0.0, 1.233388], [15.6866, 1.5175, 1.233388], [9.989117, 0.0, 3.420907], [2.568453, 1.5175, 3.420907], [5.111525, 0.0, 3.63035], [12.532189, 1.5175, 3.63035], [14.946725, 0.0, 3.644313], [7.526061, 1.5175, 3.644313], [5.066534, 0.0, 0.027926], [12.487198, 1.5175, 0.027926], [13.188519, 0.0, 4.626369], [5.767855, 1.5175, 4.626369], [14.819893, 0.0, 1.791904], [7.399229, 1.5175, 1.791904], [3.435161, 0.0, 2.862392], [10.855825, 1.5175, 2.862392]]}, "structure_after_relaxing_A": {"symbols": ["O", "O", "O", "O", "O", "O", "O", "O", "O", "O", "O", "O", "In", "Al", "In", "Al", "Al", "Al", "Al", "Al"], "cell": [[14.841328, 0.0, 0.0], [0.0, 3.035, 0.0], [3.441089, 0.0, 4.67021]], "positions": [[3.128133, -0.0, 1.096273], [11.003571, 1.5175, 1.046685], [13.329655, 0.0, 0.91455], [5.770814, 1.5175, 1.138775], [8.13535, -0.0, 1.386156], [15.643293, 1.5175, 1.258629], [10.147067, 0.0, 3.284053], [2.639124, 1.5175, 3.411581], [4.952761, -0.0, 3.75566], [12.511603, 1.5175, 3.531435], [15.154283, 0.0, 3.573937], [7.278845, 1.5175, 3.623524], [5.000464, -0.0, -0.029887], [12.659729, 1.5175, -0.028938], [13.281952, 0.0, 4.700096], [5.622688, 1.5175, 4.699148], [14.89309, 0.0, 1.77429], [7.336293, 1.5175, 1.852327], [3.389327, -0.0, 2.895919], [10.946124, 1.5175, 2.817883]]}}], "superlattice": {"thicknesses_A": {"β-Al₁.₅In₀.₅O₃": 14.0, "β-Ga₂O₃": 14.0}, "atoms_held": [1, 4, 7, 10, 13, 16, 19, 22, 25, 28, 31, 34, 37, 40, 43, 46, 49, 52, 55, 58, 61, 64, 67, 70, 73, 76, 79, 82, 85, 88, 91, 94, 97, 100, 103, 106, 109, 112, 115, 118], "structure_before_relaxing_A": {"symbols": ["O", "O", "O", "O", "O", "O", "O", "O", "O", "O", "O", "O", "O", "O", "O", "O", "O", "O", "O", "O", "O", "O", "O", "O", "O", "O", "O", "O", "O", "O", "O", "O", "O", "O", "O", "O", "In", "In", "In", "Al", "Al", "Al", "In", "In", "In", "Al", "Al", "Al", "Al", "Al", "Al", "Al", "Al", "Al", "Al", "Al", "Al", "Al", "Al", "Al", "O", "O", "O", "O", "O", "O", "O", "O", "O", "O", "O", "O", "O", "O", "O", "O", "O", "O", "O", "O", "O", "O", "O", "O", "O", "O", "O", "O", "O", "O", "O", "O", "O", "O", "O", "O", "Ga", "Ga", "Ga", "Ga", "Ga", "Ga", "Ga", "Ga", "Ga", "Ga", "Ga", "Ga", "Ga", "Ga", "Ga", "Ga", "Ga", "Ga", "Ga", "Ga", "Ga", "Ga", "Ga", "Ga"], "cell": [[14.841328, 0.0, 0.0], [0.0, 3.035, 0.0], [5.777201, 0.0, 28.045287]], "positions": [[3.128133, 0.0, 1.096273], [6.569222, 0.0, 5.766483], [10.010311, 0.0, 10.436693], [11.003571, 1.5175, 1.046685], [14.44466, 1.5175, 5.716895], [3.044421, 1.5175, 10.387105], [13.329655, 0.0, 0.91455], [1.929416, 0.0, 5.58476], [5.370505, 0.0, 10.25497], [5.770814, 1.5175, 1.138775], [9.211903, 1.5175, 5.808985], [12.652992, 1.5175, 10.479195], [8.13535, 0.0, 1.386156], [11.576439, 0.0, 6.056366], [15.017528, 0.0, 10.726576], [0.801965, 1.5175, 1.258629], [4.243054, 1.5175, 5.928839], [7.684143, 1.5175, 10.599049], [10.147067, 0.0, 3.284053], [13.588156, 0.0, 7.954263], [17.029245, 0.0, 12.624473], [2.639124, 1.5175, 3.411581], [6.080213, 1.5175, 8.081791], [9.521302, 1.5175, 12.752001], [4.952761, 0.0, 3.75566], [8.39385, 0.0, 8.42587], [11.834939, 0.0, 13.09608], [12.511603, 1.5175, 3.531435], [15.952692, 1.5175, 8.201645], [4.552453, 1.5175, 12.871855], [15.154283, 0.0, 3.573937], [3.754044, 0.0, 8.244147], [7.195133, 0.0, 12.914357], [7.278845, 1.5175, 3.623524], [10.719934, 1.5175, 8.293734], [14.161023, 1.5175, 12.963944], [10.777665, 0.0, 28.0154], [8.441553, 0.0, 4.640323], [11.882642, 0.0, 9.310533], [18.43693, 1.5175, 28.016349], [1.25949, 1.5175, 4.641272], [4.700579, 1.5175, 9.311482], [13.281952, 0.0, 4.700096], [16.723041, 0.0, 9.370306], [5.322802, 0.0, 14.040516], [5.622688, 1.5175, 4.699148], [9.063777, 1.5175, 9.369358], [12.504866, 1.5175, 14.039568], [14.89309, 0.0, 1.77429], [3.492851, 0.0, 6.4445], [6.93394, 0.0, 11.11471], [7.336293, 1.5175, 1.852327], [10.777382, 1.5175, 6.522537], [14.218471, 1.5175, 11.192747], [3.389327, 0.0, 2.895919], [6.830416, 0.0, 7.566129], [10.271505, 0.0, 12.236339], [10.946124, 1.5175, 2.817883], [14.387213, 1.5175, 7.488093], [2.986974, 1.5175, 12.158303], [13.644449, 0.0, 15.026653], [17.076203, 0.0, 19.704872], [5.666629, 0.0, 24.383091], [6.223785, 1.5175, 15.026653], [9.655539, 1.5175, 19.704872], [13.087293, 1.5175, 24.383091], [8.6439, 0.0, 15.034196], [12.075654, 0.0, 19.712415], [15.507408, 0.0, 24.390634], [16.064564, 1.5175, 15.034196], [4.65499, 1.5175, 19.712415], [8.086744, 1.5175, 24.390634], [3.755904, 0.0, 15.241007], [7.187658, 0.0, 19.919226], [10.619412, 0.0, 24.597445], [11.176568, 1.5175, 15.241007], [14.608322, 1.5175, 19.919226], [18.040076, 1.5175, 24.597445], [5.481056, 0.0, 17.458472], [8.91281, 0.0, 22.136691], [12.344564, 0.0, 26.81491], [12.90172, 1.5175, 17.458472], [16.333474, 1.5175, 22.136691], [19.765228, 1.5175, 26.81491], [15.434388, 0.0, 17.665284], [18.866142, 0.0, 22.343503], [7.456568, 0.0, 27.021722], [8.013724, 1.5175, 17.665284], [11.445478, 1.5175, 22.343503], [14.877232, 1.5175, 27.021722], [10.43384, 0.0, 17.672827], [13.865594, 0.0, 22.351046], [17.297348, 0.0, 27.029265], [17.854504, 1.5175, 17.672827], [6.44493, 1.5175, 22.351046], [9.876684, 1.5175, 27.029265], [15.395169, 0.0, 14.023613], [3.985595, 0.0, 18.701832], [7.417349, 0.0, 23.380051], [7.974505, 1.5175, 14.023613], [11.406259, 1.5175, 18.701832], [14.838013, 1.5175, 23.380051], [8.68312, 0.0, 18.675867], [12.114874, 0.0, 23.354086], [15.546628, 0.0, 28.032305], [16.103784, 1.5175, 18.675867], [19.535538, 1.5175, 23.354086], [8.125964, 1.5175, 28.032305], [10.308038, 0.0, 15.808592], [13.739792, 0.0, 20.486811], [17.171546, 0.0, 25.16503], [17.728702, 1.5175, 15.808592], [6.319128, 1.5175, 20.486811], [9.750882, 1.5175, 25.16503], [13.77025, 0.0, 16.890887], [17.202004, 0.0, 21.569106], [5.79243, 0.0, 26.247325], [6.349586, 1.5175, 16.890887], [9.78134, 1.5175, 21.569106], [13.213094, 1.5175, 26.247325]]}, "structure_after_relaxing_A": {"symbols": ["O", "O", "O", "O", "O", "O", "O", "O", "O", "O", "O", "O", "O", "O", "O", "O", "O", "O", "O", "O", "O", "O", "O", "O", "O", "O", "O", "O", "O", "O", "O", "O", "O", "O", "O", "O", "In", "In", "In", "Al", "Al", "Al", "In", "In", "In", "Al", "Al", "Al", "Al", "Al", "Al", "Al", "Al", "Al", "Al", "Al", "Al", "Al", "Al", "Al", "O", "O", "O", "O", "O", "O", "O", "O", "O", "O", "O", "O", "O", "O", "O", "O", "O", "O", "O", "O", "O", "O", "O", "O", "O", "O", "O", "O", "O", "O", "O", "O", "O", "O", "O", "O", "Ga", "Ga", "Ga", "Ga", "Ga", "Ga", "Ga", "Ga", "Ga", "Ga", "Ga", "Ga", "Ga", "Ga", "Ga", "Ga", "Ga", "Ga", "Ga", "Ga", "Ga", "Ga", "Ga", "Ga"], "cell": [[14.841328, 0.0, 0.0], [0.0, 3.035, 0.0], [5.777201, 0.0, 28.045287]], "positions": [[3.200855, 0.0, 1.140301], [6.569222, 0.0, 5.766483], [10.014138, 0.0, 10.425181], [10.861905, 1.5175, 1.028159], [14.44466, 1.5175, 5.716896], [3.000568, 1.5175, 10.431284], [13.246251, -0.0, 0.975886], [1.929416, 0.0, 5.58476], [5.356577, 0.0, 10.237002], [5.876161, 1.5175, 1.160876], [9.211903, 1.5175, 5.808985], [12.657496, 1.5175, 10.503068], [8.301807, 0.0, 1.310551], [11.576439, 0.0, 6.056367], [15.004507, 0.0, 10.688795], [0.733861, 1.5175, 1.27427], [4.243054, 1.5175, 5.928839], [7.683282, 1.5175, 10.593929], [10.160088, -0.0, 3.321835], [13.588156, 0.0, 7.954264], [16.862788, -0.0, 12.700079], [2.639985, 1.5175, 3.416701], [6.080213, 1.5175, 8.081791], [9.589406, 1.5175, 12.73636], [4.96669, -0.0, 3.773628], [8.39385, 0.0, 8.42587], [11.918344, 0.0, 13.034744], [12.507099, 1.5175, 3.507562], [15.952692, 1.5175, 8.201645], [4.447106, 1.5175, 12.849754], [15.150457, -0.0, 3.585449], [3.754044, 0.0, 8.244147], [7.122412, -0.0, 12.87033], [7.322699, 1.5175, 3.579346], [10.719934, 1.5175, 8.293735], [14.30269, 1.5175, 12.982471], [10.85431, 0.0, 28.050335], [8.441554, 0.0, 4.640324], [11.898125, 0.0, 9.313041], [18.330739, 1.5175, 28.092075], [1.25949, 1.5175, 4.641272], [4.684533, 1.5175, 9.313558], [13.26647, -0.0, 4.69759], [16.723041, 0.0, 9.370307], [5.246158, -0.0, 14.005582], [5.638734, 1.5175, 4.697072], [9.063777, 1.5175, 9.369358], [12.611057, 1.5175, 13.963843], [14.831494, -0.0, 1.802537], [3.492851, 0.0, 6.444501], [6.917114, 0.0, 11.073291], [7.479651, 1.5175, 1.794299], [10.777382, 1.5175, 6.522537], [14.244502, 1.5175, 11.200665], [3.406153, -0.0, 2.937339], [6.830416, 0.0, 7.56613], [10.333101, 0.0, 12.208093], [10.920093, 1.5175, 2.809965], [14.387213, 1.5175, 7.488093], [2.843616, 1.5175, 12.216331], [13.561471, -0.0, 14.976832], [17.076202, 0.0, 19.704872], [5.655487, -0.0, 24.393178], [6.369475, 1.5175, 15.065386], [9.655538, 1.5175, 19.704872], [13.108042, 1.5175, 24.347192], [8.733642, 0.0, 14.965959], [12.075654, 0.0, 19.712415], [15.506069, -0.0, 24.424836], [15.965476, 1.5175, 14.985676], [4.65499, 1.5175, 19.712415], [8.067318, 1.5175, 24.374773], [3.584678, -0.0, 15.319974], [7.187658, 0.0, 19.919226], [10.624711, -0.0, 24.614329], [11.246954, 1.5175, 15.233521], [14.608322, 1.5175, 19.919226], [18.024965, 1.5175, 24.592665], [5.475757, 0.0, 17.441588], [8.91281, 0.0, 22.136691], [12.51579, 0.0, 26.735943], [12.916831, 1.5175, 17.463252], [16.333474, 1.5175, 22.136691], [19.694842, 1.5175, 26.822396], [15.435727, 0.0, 17.631081], [18.866142, 0.0, 22.343503], [7.366826, -0.0, 27.089958], [8.03315, 1.5175, 17.681144], [11.445478, 1.5175, 22.343503], [14.97632, 1.5175, 27.070241], [10.444981, 0.0, 17.662739], [13.865594, 0.0, 22.351046], [17.380325, 0.0, 27.079085], [17.833754, 1.5175, 17.708725], [6.44493, 1.5175, 22.351046], [9.730993, 1.5175, 26.990531], [15.308467, -0.0, 13.978253], [3.985594, 0.0, 18.701832], [7.400528, -0.0, 23.375069], [8.083, 1.5175, 13.944686], [11.406258, 1.5175, 18.701832], [14.851549, 1.5175, 23.373576], [8.69994, 0.0, 18.680848], [12.114873, 0.0, 23.354086], [15.633329, 0.0, 28.077664], [16.090247, 1.5175, 18.682342], [19.535537, 1.5175, 23.354086], [8.017468, 1.5175, 28.111231], [10.370135, 0.0, 15.786756], [13.739792, 0.0, 20.486811], [17.18393, -0.0, 25.214109], [17.571756, 1.5175, 15.868326], [6.319128, 1.5175, 20.486811], [9.723471, 1.5175, 25.13495], [13.757866, 0.0, 16.841808], [17.202004, 0.0, 21.569106], [5.730333, -0.0, 26.269162], [6.376997, 1.5175, 16.920967], [9.78134, 1.5175, 21.569106], [13.37004, 1.5175, 26.187591]]}}, "run_times": ["r²SCAN relaxation of a strained layer in the DFT code, 2 runs (20 atoms): 19 to 36 s each on 16 vCPUs (AMD EPYC, Intel Xeon).", "r²SCAN bands and permittivity of a strained layer in the DFT code, 2 runs (20 atoms): 61 to 128 s each on 16 vCPUs (Intel Xeon).", "r²SCAN, HSE06, dielectric-dependent hybrid and spin–orbit levels of a strained layer in the DFT code, 2 runs (20 atoms): 42 to 102 s each on 16 vCPUs (AMD EPYC).", "r²SCAN relaxation of the superlattice (120 atoms): 110 s on 16 vCPUs (AMD EPYC)."]}